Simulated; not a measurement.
{"formula": "Ag2HgSiSe2S2", "space_group": "Fmm2", "property": "spin–orbit splittings at the band edges", "method": {"name": "r²SCAN with spin–orbit coupling", "program": "dft", "known_error": "In our tests on 11 semiconductors with no atom heavier than tellurium, r²SCAN's split-off energies were typically 5% under the measured ones (in Carrier and Wei, arXiv:cond-mat/0403409), while its gaps are usually too narrow, and its spin splittings have had only one test against measurement (Sakano et al., arXiv:1205.3005)."}, "notes": ["The bands, and so the gap, were made self-consistent with spin–orbit coupling, with no atom moved.", "Coordinates of k are in the reciprocal axes of the conventional cell.", "The remaining notes are on the crystal's structure and ground state.", "r²SCAN puts Cu's and Ag's filled d levels too high, so such a compound's gap is typically 0.6 to 1.1 eV too narrow, and can close."], "caution": "Some of these results are doubtful; see the notes after them.", "structure": {"cell": {"a": 8.013, "b": 8.198, "c": 11.757}, "sites": [["Ag", "8b", 0.25, 0.25, 0], ["Hg", "4a", 0, 0, 0.2456], ["Si", "4a", 0, 0, 0.7285], ["Se", "8c", 0, 0.2166, 0.8525], ["S", "8d", 0.2166, 0, 0.6229]], "relaxed_in": "r²SCAN", "starting_structure": "a calculated one from the Open Quantum Materials Database"}, "values": {"r²SCAN_gap_without_the_coupling_eV": 0.44, "r²SCAN_gap_with_the_coupling_eV": 0.45, "valence_top_at": "zone-boundary point k = (1, 0, 0)", "conduction_bottom_at": "Γ", "valence_spin_splitting_meV": 0, "valence_spin_splitting_coefficient_α_eV_Å": "under 0.05", "conduction_spin_splitting_meV": 0, "conduction_spin_splitting_coefficient_α_eV_Å": 0.35}, "ground_state": {"method": "r²SCAN", "program": "dft", "energy_above_hull_meV_per_atom": 41, "magnetic_order": "none"}, "notes_on_the_results": {"notes": ["r²SCAN's gap with the coupling, 0.45 eV, is well under HSE06's with spin–orbit coupling, 1.06, which can make the spin splittings many times too large.", "Without the coupling, neither edge is a threefold level that lies clear of the other bands, so no split-off energy is given.", "Spins at the valence edge: the band's two branches lie within 1 meV of each other. Near the zone-boundary point k = (1, 0, 0) they have no splitting that is linear in k, or one with a coefficient under 0.05 eV Å.", "Spins at the conduction edge: the band's two branches lie within 1 meV of each other. Near Γ they part by 2αk, with a linear coefficient α of 0.35 eV Å along [0 1 0], 0.17 along [1 0 0], and next to nothing at right angles to both. The spins circle round the point at right angles to k, in Rashba's pattern. Their component along any one axis makes up at most 80% of their squared length, with each direction of k weighted by its splitting squared. By the same measure, Rashba's pattern makes up 90%."]}, "run_times": {"this_property": ["r²SCAN+SOC single point with band energies (8 atoms, 75 k-points, with a search for the band edges over many further k-points): 29 s on 16 vCPUs (AMD EPYC)."]}}